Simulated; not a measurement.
{"material": "A free film of antipolar orthorhombic (Pbca) ZrO2 with (001) faces, 4 layers of cations thick, at its crystal's own lattice, bare", "series": ["A free film of ZrO2 with faces that come from the fluorite cube's {100}, 4 layers of cations thick, at its crystal's own lattice, bare. What changes is the phase and its face.", "A free film of antipolar orthorhombic (Pbca) ZrO2 with (001) faces, at its crystal's own lattice, bare. What changes is the thickness.", "A free film of a compound in the phase antipolar orthorhombic (Pbca) with (001) faces, 4 layers of cations thick, at its crystal's own lattice, bare. What changes is the compound."], "method": "Plane-wave PAW DFT in VASP 6.6.1, with static nuclei and a 600 eV cutoff, on a neutral periodic film of Zr16O32 with 14 Å of vacuum and a dipole correction. It was cut from the crystal's r²SCAN+rVV10 structure (indexed on a cell of 10.068, 5.263 and 5.085 Å at 90.0°, 90.0° and 90.0°), with a face of 5.263 × 10.068 Å at 90.0°. Energies are on a 2×1 k-mesh that is shifted off Γ. Levels are on a 2×2 one with Γ, which can miss a band's edge, and so are HSE06's energies, as differences from r²SCAN+rVV10's. One-shot HSE06 is HSE06's energy and levels on r²SCAN+rVV10's orbitals, without self-consistency. There is no vibrational energy, substrate or electrode. The learned potential PET-MAD, with an electrostatic term of ours, relaxed 1662 arrangements of a face on 5 cuts of the crystal, with the inside held, and then 94 whole films. It also relaxed 16 starts made from the forms that like films take at another thickness or strain, in a smaller cell or in a like compound. This film comes from such a start. With steps from PET-MAD, r²SCAN+rVV10 relaxed 4 structures, and this is the lowest that keeps the phase. The others ended +0.28, -0.91 and -1.42 eV from it. No larger cell was searched, and no other phase unless this film or a like one fell into it. Every atom was free, with no symmetry. The other functionals' values are single points on that structure and on its crystal's. By our own marks, a film keeps its phase if at most a twentieth of its middle layers' bonds break, as few are new, and as vectors they lie within 0.35 Å of the crystal's on average. A bond that moves by over 1.2 Å counts as broken.", "known_errors": ["r²SCAN+rVV10's bare surface energies, as means over Wulff shapes, against 17 measured on oxides, nearly all by calorimetry on powders: 28% off on average (our mark is 25%), and 7 are too large in size; the changes between them are 79% off (mark 50%), and 37 of 49 go the right way. This missed our marks. The measurements disagree too: monoclinic ZrO2 has 3.45 J/m² by its heat of solution (Radha et al., 2009), and 1.93 by that of adsorbing water (Drazin and Castro, 2015).", "r²SCAN+rVV10's shifts of the outer atoms, against 18 from diffraction on TiO2, Al2O3, MgO and ZnO: 64% off on average (our mark is 40%), and 12 are too large in size; 16 of 18 have the right sign. This missed our marks.", "The crystals' ionisation energies in HSE06, one-shot or self-consistent, against 9 from photoemission on oxides and GaN: 7% off on average (our mark is 10%), and 3 are too large in size; the changes between them are 71% off (mark 50%), and 24 of 27 go the right way. This missed our marks.", "A search with twice the effort, from another seed, found a lower form, by over 0.02 J/m², in 0 of 40 bare films that keep their phase. The largest gain was 0.00 J/m², or 0% of their mean surface energy.", "The records give the forms so found, but a film with no such start may have missed as much.", "In PBEsol, Quantum ESPRESSO's energies for each area differ from VASP's by 1.1% on average, in 82 of our bare films.", "On average over the 319 of our bare ZrO2 films that had both, one-shot HSE06 differs from self-consistent HSE06 by 0.2% in the energy for each area, +0.05 eV (+0.6%) in the ionisation energy and +0.12 eV (+2.4%) in the gap."], "doubts": ["It was cut through a plane of cations, which left at least one face grooved or stepped, with its outer plane only partly filled. Its layers here are equal groups of cations in order of their heights as cut, and one may span two planes.", "Some of these results are doubtful; see the notes after them."], "thickness_at_the_crystal's_density_nm": 1.02, "r²SCAN+rVV10_phase": "Of the 68 bonds that its middle has as cut, it has broken 0, and it has made 4 new. As vectors they lie 0.22 Å from the crystal's. The coordination there is 6.6. That fails our marks, as its faces' rearrangement reaches its middle. But we count it as keeping its phase, since each half lies within 0.2 Å of a face of our film of 5 layers, which passes them, and their surface energies agree within 0.05 J/m² in r²SCAN+rVV10. It is only metastable, as another film that was found lies 1.42 eV a cell (89 meV per cation) lower in r²SCAN+rVV10, at the same lattice. Of the 84 bonds that that one's middle has as cut, it has broken 14, and it has made 8 new. As vectors they lie 0.69 Å from the crystal's. The coordination there is 6.5. So it has left its phase, as it was cut. Of the compound's crystals that we calculated, each turned and strained to fit, the nearest to its middle is tetragonal (P4₂/nmc), with the atoms a root-mean-square 0.38 Å off, and the next is cubic P-43m (the rhombohedral R3m phase before any strain), at 0.41 Å. That is no close fit.", "energies": {"about": "The film's energy over that of its crystal, for the area of its two faces, so it's their mean.", "surface_energy_J_per_m2": {"r²SCAN+rVV10": 1.958, "r²SCAN": 1.698, "PBEsol": 1.554, "LDA": 1.801, "one-shot HSE06": 1.562, "spread_as_percent_of_the_main_value": 21}, "the_compound's_usual_phase": "monoclinic (P2₁/c)", "the_film's_energy_over_that_phase's_crystal_meV_per_cation": {"r²SCAN+rVV10": 830.6, "r²SCAN": 741.6, "PBEsol": 683.6, "LDA": 771.0, "one-shot HSE06": 700.1}, "its_own_crystal's_part_of_that_meV_per_cation": {"r²SCAN+rVV10": 21.0, "r²SCAN": 39.8, "PBEsol": 41.0, "LDA": 26.4, "one-shot HSE06": 54.5}}, "r²SCAN+rVV10_stress": {"about": "The film's stress beyond its crystal's, as the mean of its two faces. It's positive where a face would shrink, and x is along the cell's first axis.", "surface_stress_N_per_m": {"xx": -1.2, "yy": 1.0, "xy": 0.0}}, "levels_eV": {"the_top's_vacuum_over_the_bottom's": {"r²SCAN+rVV10": 0.0, "r²SCAN": 0.0, "PBEsol": 0.0, "LDA": 0.0}, "about_the_edges": "Against the vacuum beside each face. The film's own edges are its last filled and first empty levels, wherever in the film they lie. The crystal's edges are those of the bulk, placed by the mean potential at the middle layers' cations, so they leave out surface states and confinement.", "the_film's_own_edges": {"r²SCAN+rVV10": {"top": {"ionisation_energy": 7.12, "electron_affinity": 3.31}, "bottom": {"ionisation_energy": 7.13, "electron_affinity": 3.31}, "gap": 3.81}, "one-shot HSE06": {"top": {"ionisation_energy": 7.87, "electron_affinity": 2.9}, "bottom": {"ionisation_energy": 7.87, "electron_affinity": 2.9}, "gap": 4.97}}, "the_crystal's_edges": {"r²SCAN+rVV10": {"top": {"ionisation_energy": 7.63, "electron_affinity": 3.27}, "bottom": {"ionisation_energy": 7.63, "electron_affinity": 3.28}, "gap": 4.36}, "one-shot HSE06": {"top": {"ionisation_energy": 8.39, "electron_affinity": 2.81}, "bottom": {"ionisation_energy": 8.39, "electron_affinity": 2.82}, "gap": 5.57}}}, "r²SCAN+rVV10_structure": {"about": "Coordinations are Hoppe's effective ones, with their weighted bond lengths. An anion's charge is Bader's, with its hydrogens'. A face's anions are those down to 1.2 Å under its outer layer of cations.", "space_group_within_0.05_A": "Pca2_1", "its_cut_leaves_two_like_faces": true, "the_crystal": {"coordination": 6.8, "bond_A": 2.151, "bader_charge_e": 2.68, "anions": ["8 O on 3 cations at 2.12 Å, -1.33 e", "8 O on 4 cations at 2.19 Å, -1.35 e"]}, "layers_of_cations_from_the_top": {"coordination": [5.6, 6.6, 6.6, 5.6], "bond_A": [2.094, 2.143, 2.144, 2.094], "bader_charge_e": [2.6, 2.66, 2.66, 2.6]}, "each_face's_anions_and_any_foreign_ones_inside": {"top": ["2 O on 2 cations at 1.98 Å, -1.22 e", "4 O on 3 cations at 2.12 Å, -1.30 e", "2 O on 4 cations at 2.20 Å, -1.35 e"], "bottom": ["2 O on 2 cations at 1.98 Å, -1.22 e", "4 O on 3 cations at 2.12 Å, -1.30 e", "2 O on 4 cations at 2.20 Å, -1.35 e"]}, "cell_A": [[5.263, 0.0, 0.0], [0.0, 10.068, 0.0], [0.0, 0.0, 25.4]], "fractional_positions": {"O": "0.8007 0.7939 0.7236; 0.3008 0.7112 0.7235; 0.7451 0.5042 0.6532; 0.2451 0.0008 0.6531; 0.2253 0.4898 0.6493; 0.7254 0.0151 0.6492; 0.7132 0.7570 0.6258; 0.2132 0.7480 0.6257; 0.6295 0.2940 0.5794; 0.1294 0.2108 0.5794; 0.7816 0.5255 0.5506; 0.2817 0.9793 0.5506; 0.2555 0.4778 0.5489; 0.7556 0.0271 0.5489; 0.8963 0.7963 0.5227; 0.3965 0.7085 0.5226; 0.3965 0.2086 0.4775; 0.8962 0.2963 0.4774; 0.7556 0.5270 0.4512; 0.2556 0.9778 0.4511; 0.2817 0.4793 0.4494; 0.7817 0.0255 0.4494; 0.1296 0.7108 0.4207; 0.6296 0.7939 0.4206; 0.2134 0.2480 0.3743; 0.7134 0.2569 0.3743; 0.7255 0.5150 0.3508; 0.2254 0.9898 0.3508; 0.2453 0.5007 0.3469; 0.7452 0.0042 0.3469; 0.3008 0.2113 0.2765; 0.8007 0.2936 0.2764", "Zr": "0.4894 0.8489 0.6849; 0.9892 0.6563 0.6849; 0.4828 0.5909 0.6034; 0.9830 0.9140 0.6033; 0.9812 0.3932 0.5997; 0.4813 0.1115 0.5996; 0.5528 0.3803 0.5010; 0.0529 0.1249 0.5009; 0.0529 0.6249 0.4991; 0.5529 0.8802 0.4990; 0.4814 0.6115 0.4004; 0.9814 0.8932 0.4004; 0.9830 0.4140 0.3967; 0.4830 0.0909 0.3967; 0.9894 0.1562 0.3152; 0.4896 0.3488 0.3151"}}, "notes_on_the_results": {"doubts": ["Any faces with which it leaves its phase are passed over, so its faces needn't be those that it has at other thicknesses.", "No barrier towards the lower film was calculated, so this one may only rest on a shoulder on the way there."]}, "run_times": ["a crystal's r²SCAN+rVV10 relaxation in VASP, with steps from PET-MAD, 10 runs (12 to 24 atoms): 274 to 1,537 s each on 16 vCPUs (AMD EPYC, Intel Xeon).", "a search of the faces with the learned potential PET-MAD, 6 runs (48 atoms): 291 to 825 s each on 16 vCPUs (AMD EPYC, Intel Xeon).", "a film's r²SCAN+rVV10 relaxation in VASP, with steps from PET-MAD, 4 runs (48 atoms): 407 to 4,467 s each on 16 vCPUs (AMD EPYC).", "relaxations with the learned potential PET-MAD, 4 runs (48 atoms): 71 to 138 s each on 8 vCPUs (AMD EPYC, Intel Xeon).", "a film's single points in VASP, in r²SCAN+rVV10, r²SCAN, PBEsol and the LDA, with Bader's charges by critic2 (48 atoms): 466 s on 16 vCPUs (AMD EPYC).", "a film's one-shot HSE06 single point in VASP, after one in r²SCAN+rVV10 (48 atoms): 536 s on 16 vCPUs (AMD EPYC).", "a crystal's single points in VASP, in r²SCAN+rVV10, r²SCAN, PBEsol and the LDA, with Bader's charges by critic2 (24 atoms): 323 s on 8 vCPUs (Intel Xeon).", "a crystal's one-shot HSE06 single point in VASP, after one in r²SCAN+rVV10, 2 runs (24 atoms): 269 to 330 s each on 16 vCPUs (AMD EPYC).", "a crystal's single points in VASP, in r²SCAN+rVV10, r²SCAN, PBEsol and the LDA, with Bader's charges by critic2, 2 runs (12 to 24 atoms): 179 to 523 s each on 16 vCPUs (AMD EPYC).", "a crystal's one-shot HSE06 single point in VASP, after one in r²SCAN+rVV10 (12 atoms): 197 s on 8 vCPUs (AMD EPYC).", "a crystal's r²SCAN+rVV10 relaxation in VASP, with steps from PET-MAD, 2 runs (12 atoms): 330 to 446 s each on 8 vCPUs (Intel Xeon)."]}